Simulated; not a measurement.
{"formula": "ScNi2Pt", "space_group": "P4/mmm", "property": "electric field gradients and quadrupole couplings", "method": {"name": "r²SCAN", "program": "our DFT code", "known_error": "These runs use our DFT code's usual PAW data, as the ground state did."}, "notes": ["The gradients are for atoms at rest. Vzz is the tensor's principal value of largest size. A coupling is the size of eQVzz/h, for the isotope's tabulated quadrupole moment Q (Stone, IAEA, INDC(NDS)-0833, 2021).", "Spin–orbit coupling is left out, which can move the gradients at and beside Pt. In our tests it moved some heavy elements' by next to nothing, and Bi's in Bi₂Se₃ by over half.", "We haven't compared a gradient at Pt with measurement, so the known error doesn't cover it.", "The gradients are those of the magnetic state, whose order, uneven filling of the orbitals or slight distortion can give a site a gradient or an asymmetry that the structure's symmetry forbids. Where it makes a site's atoms differ, the largest is given. An NQR line leaves out the hyperfine field of that order, which would split it.", "The remaining notes are on the crystal's structure and ground state.", "r²SCAN can give a metal moments that are too large, or that the real one lacks, and can choose the wrong order."], "caution": "Some of these results are doubtful; see the notes after them.", "values": {"sites": {"Sc": {"Vzz_1e21_V_per_m2": 1.34, "asymmetry": 0.0, "isotope": "45Sc", "quadrupole_coupling_size_MHz": 7.14, "highest_NQR_line_MHz": 1.53}, "Ni": {"Vzz_1e21_V_per_m2": -0.83, "asymmetry": 0.92, "isotope": "61Ni", "quadrupole_coupling_size_MHz": 3.24, "highest_NQR_line_MHz": 1.84}, "Pt": {"Vzz_1e21_V_per_m2": -14.8, "asymmetry": 0.0, "Vzz_axis": "along c"}}}, "structure": {"cell": {"a": 3.801, "c": 3.769}, "sites": [["Sc", "1a", 0, 0, 0], ["Ni", "2e", 0, 0.5, 0.5], ["Pt", "1c", 0.5, 0.5, 0]], "relaxed_in": "r²SCAN", "starting_structure": "a calculated one from the Alexandria database"}, "ground_state": {"method": "r²SCAN", "program": "our DFT code", "energy_above_hull_meV_per_atom": 0, "magnetic_order": "ferromagnetic"}, "notes_on_the_results": {"notes": ["By Löwdin's projections in our DFT code, Pt's d orbitals hold 9.03 electrons, and dxy + dx²−y² − (dxz + dyz)/2 − dz² is 0.00, with z along the axis of Vzz. These counts move charge from anions to cations, so they compare only between sites with like neighbours, and to about 0.03 electron. A positive imbalance makes Vzz more positive, but uneven p orbitals, which aren't counted, often outweigh it.", "The gradient at Pt is what is left of large parts that cancel.", "The gradient at Ni is less sure than the known error says. In our repeats of gradients over 0.3 × 10²¹ V/m² that passed our other checks, our DFT code's and VASP's sizes differed by over a quarter at 17 of 48 sites of Ni, against 4% of the sites of most other elements.", "At Sc and Ni, a coarser mesh of k-points may change the gradient by up to a quarter, or by 0.04 × 10²¹ V/m² where it is small.", "Where the asymmetry is near 1, Vzz's sign and axis say little."]}, "run_times": {"this_property": ["Our DFT code, r²SCAN single point with electric field gradients (4 atoms, 18,000 k-points, spin-polarised): 42 s on 16 vCPUs (Intel Xeon).", "Our DFT code, r²SCAN single point with electric field gradients on a coarser k-mesh as a check (4 atoms, 6,750 k-points, spin-polarised): 88 s on 4 vCPUs (Intel Xeon).", "Our DFT code, r²SCAN single point (4 atoms, 3,920 k-points, spin-polarised): 91 s on 4 vCPUs (AMD EPYC).", "Together these used 23 vCPU-minutes."]}}